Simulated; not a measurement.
{"formula": "CrSO4", "space_group": "Cmcm", "property": "electric field gradients and quadrupole couplings", "method": {"name": "r²SCAN+U (U = 1 eV on Cr)", "program": "dft", "known_error": "In our tests on 74 crystals, none a known magnet or with a U, 83 quadrupole couplings lay typically 10% from the measured ones, but small ones can be far off, and in four salts with nearly degenerate d orbitals Fe's Mössbauer splittings were mostly 1.6 to 3 times too large."}, "notes": ["The gradients are for atoms at rest. Vzz is the tensor's principal value of largest size. A coupling is the size of eQVzz/h, for the isotope's tabulated quadrupole moment Q (Stone, IAEA, INDC(NDS)-0833, 2021). A site's number counts its element's sites in the structure's order.", "The gradients are those of the magnetic state, whose order, uneven filling of the orbitals or slight distortion can give a site a gradient or an asymmetry that the structure's symmetry forbids. Where it makes a site's atoms differ, the largest is given. An NQR line leaves out the hyperfine field of that order, which would split it.", "The remaining notes are on the crystal's structure and ground state.", "In our tests on oxides, the gap in r²SCAN with a U missed measured ones by 0.5 eV on average, and was about as often too wide as too narrow.", "r²SCAN+U can choose the wrong magnetic order, or give one to a crystal that really has none."], "caution": "The crystal's structure or ground state is in some doubt; see the notes after the results.", "structure": {"cell": {"a": 5.327, "b": 7.965, "c": 6.819}, "sites": [["Cr", "4a", 0, 0, 0], ["S", "4c", 0, 0.3466, 0.25], ["O", "8f", 0, 0.2446, 0.0705], ["O", "8g", 0.2279, 0.4549, 0.25]], "relaxed_in": "r²SCAN+U (U = 1 eV on Cr)", "starting_structure": "a calculated one from the Open Quantum Materials Database"}, "values": {"sites": {"Cr": {"Vzz_1e21_V_per_m2": 8.1, "asymmetry": 0.17, "isotope": "53Cr", "quadrupole_coupling_size_MHz": 29.4, "highest_NQR_line_MHz": 14.8}, "S": {"Vzz_1e21_V_per_m2": 0.79, "asymmetry": 0.42, "isotope": "33S", "quadrupole_coupling_size_MHz": 1.32, "highest_NQR_line_MHz": 0.678}, "O1": {"Vzz_1e21_V_per_m2": 14.2, "asymmetry": 0.26, "Vzz_axis": "towards a neighbouring S", "isotope": "17O", "quadrupole_coupling_size_MHz": 8.8, "highest_NQR_line_MHz": 2.61}, "O2": {"Vzz_1e21_V_per_m2": 14.2, "asymmetry": 0.28, "Vzz_axis": "towards a neighbouring S", "isotope": "17O", "quadrupole_coupling_size_MHz": 8.8, "highest_NQR_line_MHz": 2.6}}}, "ground_state": {"method": "r²SCAN+U", "program": "dft", "energy_above_hull_meV_per_atom": 150, "magnetic_order": "antiferromagnetic"}, "notes_on_the_results": {"notes": ["By Löwdin's projections, O1's p orbital along the axis of Vzz holds 1.45 electrons, and the two across it 1.79 each on average; O2's p orbital along the axis of Vzz holds 1.45 electrons, and the two across it 1.80 each on average. These counts move charge from anions to cations, so they compare only between sites with like neighbours, and to about 0.03 electron. In our tests such counts followed large changes of a gradient, but not always those of about 10%.", "The remaining notes are on the crystal's structure and ground state.", "Another structure of this formula, one from the Materials Project in space group Pnma, lies 18 meV per atom below the crystal.", "In rougher runs, whose k-points may differ, another magnetic order lies only 0.2 meV per Cr above the one that is given, and has a gap in r²SCAN+U that is about 0.5 eV wider.", "The electrons with a U may settle in several states, and this is the lowest that a search found in this cell."]}, "run_times": {"this_property": ["r²SCAN+U single point with electric field gradients (24 atoms, 144 k-points, spin-polarised): 18 s on 16 vCPUs (AMD EPYC).", "r²SCAN+U single point (24 atoms, 144 k-points, spin-polarised): 20 s on 16 vCPUs (AMD EPYC).", "Together these used 10 vCPU-minutes."]}}